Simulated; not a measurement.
{"formula": "ScPO4·2H2O", "space_group": "P2_1/c", "property": "spin–orbit splittings at the band edges", "method": {"name": "r²SCAN with spin–orbit coupling", "program": "dft", "known_error": "In our tests on 11 semiconductors with no atom heavier than tellurium, r²SCAN's split-off energies were typically 5% under the measured ones (in Carrier and Wei, arXiv:cond-mat/0403409), while its gaps are usually too narrow, and its spin splittings have had only one test against measurement (Sakano et al., arXiv:1205.3005)."}, "notes": ["The bands, and so the gap, were made self-consistent with spin–orbit coupling, with no atom moved.", "The crystal has an inversion, which with time reversal keeps every level twofold, so no band's spins are split.", "The remaining notes are on the crystal's structure and ground state.", "The gap in r²SCAN is typically 20 to 30% too narrow, by our tests."], "structure": {"cell": {"a": 5.423, "b": 10.295, "c": 10.239, "beta": 119.6}, "sites": [["Sc", "4e", 0.1201, 0.1733, 0.2047], ["H", "4e", 0.0959, 0.0435, 0.7543], ["H", "4e", 0.3607, 0.1616, 0.5248], ["H", "4e", 0.3599, 0.5454, 0.2899], ["H", "4e", 0.412, 0.6897, 0.0226], ["P", "4e", 0.269, 0.6457, 0.6792], ["O", "4e", 0.0783, 0.6777, 0.747], ["O", "4e", 0.1454, 0.7046, 0.5212], ["O", "4e", 0.1601, 0.5475, 0.2639], ["O", "4e", 0.2935, 0.497, 0.6735], ["O", "4e", 0.4023, 0.1495, 0.4432], ["O", "4e", 0.4347, 0.2046, 0.7188]], "relaxed_in": "r²SCAN", "starting_structure": "a measured one from the Crystallography Open Database"}, "values": {"r²SCAN_gap_without_the_coupling_eV": 5.6, "r²SCAN_gap_with_the_coupling_eV": 5.6, "valence_top_at": "Γ", "conduction_bottom_at": "Γ", "valence_spin_splitting_meV": 0, "valence_spin_splitting_coefficient_α_eV_Å": 0, "conduction_spin_splitting_meV": 0, "conduction_spin_splitting_coefficient_α_eV_Å": 0}, "ground_state": {"method": "r²SCAN", "program": "dft", "energy_above_hull_meV_per_atom": 3, "magnetic_order": "none"}, "notes_on_the_results": {"notes": ["Without the coupling, neither edge is a threefold level that lies clear of the other bands, so no split-off energy is given."]}, "run_times": {"this_property": ["r²SCAN+SOC single point with band energies (48 atoms, 24 k-points, with a search for the band edges over many further k-points): 39 s on 16 vCPUs (AMD EPYC)."]}}